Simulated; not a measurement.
{"formula": "La6Sb3As2P", "space_group": "C2/m", "property": "plasma frequency and Fermi velocity", "method": {"name": "r²SCAN+rVV10", "program": "The DFT code and BoltzTraP2 26.3.1", "known_error": "In our tests on 28 metals, its plasma frequencies missed the measured ones by 13% in the median and were mostly too high, most of all in the magnets Fe and FeSn, at 1.7 and 2.6 times the measured."}, "notes": ["BoltzTraP2 interpolated the bands from 1171 irreducible k-points. The sums over the Fermi surface are at 300 K, without spin–orbit coupling. The plasma frequency is Drude's, unscreened. All electrons are taken to have one mean free path λ, which isn't calculated. Correlations that make electrons heavier are left out."], "caution": "Some of these results are doubtful; see the notes after them.", "values": {"plasma_frequency_eV": 0.95, "rms_fermi_velocity_1e5_m_per_s": 4.01, "resistivity_times_mean_free_path_1e-16_ohm_m2": 228, "lowest_plasma_frequency_eV": 0.89, "highest_plasma_frequency_eV": 0.99, "resistivity_times_mean_free_path_along_best_axis_1e-16_ohm_m2": 214, "resistivity_times_mean_free_path_along_worst_axis_1e-16_ohm_m2": 251}, "structure": {"cell": {"a": 19.544, "b": 4.465, "c": 8.976, "beta": 103.67}, "sites": [["La", "4i", 0.1616, 0, 0.5904], ["La", "4i", 0.1698, 0, 0.0753], ["La", "4i", 0.4972, 0, 0.2621], ["Sb", "2a", 0, 0, 0], ["Sb", "4i", 0.3327, 0, 0.6661], ["As", "4i", 0.3338, 0, 0.1672], ["P", "2c", 0, 0, 0.5]], "relaxed_in": "r²SCAN+rVV10", "starting_structure": "a calculated one from the Alexandria database"}, "ground_state": {"method": "r²SCAN+rVV10", "program": "dft", "energy_above_hull_meV_per_atom": 22, "magnetic_order": "none"}, "notes_on_the_results": {"notes": ["The plasma frequency is 0.99 eV at 17° from [101], 0.97 along b and 0.89 at 24° from [10−1], with a root mean square of 0.95. On their own k-mesh, these sums have 0.068 states per eV and atom at the Fermi level.", "The resistivity times λ is 214 × 10⁻¹⁶ Ω m² at 13° from [101], 223 along b and 251 at 26° from c, with a harmonic mean of 228.", "In this method it has few carriers, whose number rests on a slight overlap of the bands, so these figures are only rough."]}, "run_times": {"this_property": ["r²SCAN+rVV10 single point with band energies, 7 runs (12 atoms, 135 k-points): from 17 s (bands at 69 k-points) to 74 s (bands at 1,171 k-points) on 16 vCPUs (AMD EPYC), summing to 4.2 min.", "BoltzTraP2, band interpolation and Boltzmann transport, 4 runs (12 atoms): from 4 s (8 bands, 69 irreducible k-points) to 7 s (8 bands, 1,171 irreducible k-points) on 4 vCPUs (AMD EPYC), summing to 20 s.", "Together these used 68 vCPU-minutes."]}}